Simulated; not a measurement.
{"formula": "YSc2RhIn3Ge2", "space_group": "Amm2", "property": "plasma frequency and Fermi velocity", "method": {"name": "r²SCAN", "program": "The DFT code and BoltzTraP2 26.3.1", "known_error": "In our tests on 28 metals, its plasma frequencies missed the measured ones by 13% in the median and were mostly too high, most of all in the magnets Fe and FeSn, at 1.7 and 2.6 times the measured."}, "notes": ["BoltzTraP2 interpolated the bands from 497 irreducible k-points. The sums over the Fermi surface are at 300 K, without spin–orbit coupling. The plasma frequency is Drude's, unscreened. All electrons are taken to have one mean free path λ, which isn't calculated. Correlations that make electrons heavier are left out."], "values": {"plasma_frequency_eV": 2.68, "rms_fermi_velocity_1e5_m_per_s": 4.4, "resistivity_times_mean_free_path_1e-16_ohm_m2": 31.0, "lowest_plasma_frequency_eV": 2.58, "highest_plasma_frequency_eV": 2.84, "resistivity_times_mean_free_path_along_best_axis_1e-16_ohm_m2": 24.7, "resistivity_times_mean_free_path_along_worst_axis_1e-16_ohm_m2": 35.8}, "structure": {"cell": {"a": 4.192, "b": 12.397, "c": 7.106}, "sites": [["Y", "2a", 0, 0, 0], ["Sc", "4d", 0, 0.2023, 0.3918], ["Rh", "2a", 0, 0, 0.582], ["In", "2b", 0.5, 0, 0.3436], ["In", "4e", 0.5, 0.1241, 0.7121], ["Ge", "4e", 0.5, 0.1702, 0.0919]], "relaxed_in": "r²SCAN", "starting_structure": "a calculated one from the Open Quantum Materials Database"}, "ground_state": {"method": "r²SCAN", "program": "dft", "energy_above_hull_meV_per_atom": 51, "magnetic_order": "none"}, "notes_on_the_results": {"notes": ["The plasma frequency is 2.84 eV along a, 2.61 along b and 2.58 along c, with a root mean square of 2.68. On their own k-mesh, these sums have 0.29 states per eV and atom at the Fermi level.", "The resistivity times λ is 24.7 × 10⁻¹⁶ Ω m² along a, 35.2 along c and 35.8 along b, with a harmonic mean of 31.0."]}, "run_times": {"this_property": ["r²SCAN single point with band energies (9 atoms, 240 k-points, bands at 80 k-points): 25 s on 4 vCPUs (AMD EPYC).", "r²SCAN single point with band energies, 4 runs (9 atoms, 240 k-points): from 12 s (bands at 198 k-points) to 23 s (bands at 320 k-points) on 16 vCPUs (AMD EPYC), summing to 77 s.", "BoltzTraP2, band interpolation and Boltzmann transport, 3 runs (9 atoms, 6 bands): from 4 s (80 irreducible k-points) to 5 s (497 irreducible k-points) on 4 vCPUs (AMD EPYC), summing to 13 s.", "Together these used 23 vCPU-minutes."]}}